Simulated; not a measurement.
{"formula": "AgTiO3", "space_group": "P-1", "property": "Bader charges", "method": {"name": "r²SCAN, with Bader's analysis of the density", "program": "our DFT code", "known_error": "In our tests on over 100 crystals, our DFT code's and VASP's mean charges of an element differed by 0.01 e in the median, and by about 0.3 e at most, in perchlorates, where our DFT code's match a calculation with all the electrons."}, "notes": ["Sites are numbered by element in the order of the structure's list, and are given only where an element's atoms differ by 0.05 e or more.", "A Bader charge is not an oxidation state: in a salt it's usually smaller, and in an alloy it also counts how the atoms share the space.", "Our own script averages the atoms' charges, and gives any maximum of the density on a bond between two like atoms of a non-metal or metalloid to those atoms.", "The remaining notes are on the crystal's structure and ground state.", "r²SCAN can choose the wrong magnetic order, or give one to a crystal that really has none."], "caution": "The crystal's structure or ground state is in some doubt; see the notes after the results.", "values": {"mean_charges_e": {"Ag": 0.98, "Ti": 2.32, "O": -1.1}, "charges_of_unlike_sites_e": {"Ag1": 0.7, "Ag2": 1.26, "Ag3": 0.97, "O1": -1.2, "O2": -1.03, "O3": -1.16, "O4": -1.26, "O5": -1.03, "O6": -0.91}, "mean_basin_volumes_Å3": {"Ag": 17.0, "Ti": 7.1, "O": 12.6}}, "structure": {"cell": {"a": 3.615, "b": 8.145, "c": 8.809, "alpha": 104.51, "beta": 97.93, "gamma": 93.44}, "sites": [["Ag", "1a", 0, 0, 0], ["Ag", "1h", 0.5, 0.5, 0.5], ["Ag", "2i", 0.0296, 0.8595, 0.5793], ["Ti", "2i", 0.2184, 0.5605, 0.8648], ["Ti", "2i", 0.37, 0.7762, 0.2237], ["O", "2i", 0.1379, 0.2895, 0.7763], ["O", "2i", 0.1912, 0.595, 0.6709], ["O", "2i", 0.2956, 0.7803, 0.0025], ["O", "2i", 0.2846, 0.499, 0.1071], ["O", "2i", 0.4169, 0.0048, 0.3077], ["O", "2i", 0.4721, 0.7293, 0.4544]], "relaxed_in": "r²SCAN", "starting_structure": "a calculated one from the Alexandria database"}, "ground_state": {"method": "r²SCAN", "program": "our DFT code", "energy_above_hull_meV_per_atom": 61, "magnetic_order": "antiferromagnetic"}, "notes_on_the_results": {"notes": ["The remaining notes are on the crystal's structure and ground state.", "In r²SCAN, a gap as narrow as this crystal's is often half the real one, or less."]}, "run_times": {"this_property": ["Our DFT code, r²SCAN single point with Bader charges (40 atoms, 210 k-points, spin-polarised): 3.7 min on 16 vCPUs (AMD EPYC)."]}}